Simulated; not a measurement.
{"material": "amorphous Al₂O₃", "defect": "La in place of Al", "method": "These results are calculated by density functional theory, in the hybrid HSE06 unless a key names another functional. The film is modelled by 6 periodic cells, with no surface, which were chosen from 8 for a low energy and a wide gap. First the learned potential PET-MAD-S 1.6 quenched them from the melt at about 60 K/ps, with springs to keep hot anions from pairing. r²SCAN then aged each by keeping whichever of over 100 local disturbances lowered it, and r²SCAN+rVV10 relaxed it to zero stress. Plain r²SCAN then relaxed its atoms once more. Each site is a random Al atom of a cell. The film only relaxes about the defect, and isn't melted or annealed with it, so an impurity that was there during growth may be bonded otherwise. Our plane-wave PAW DFT code relaxed each charge at fixed volume and spin, first in r²SCAN (500 eV) from distorted starts and from the neighbouring charges' structures, and then in HSE06 (450 eV) from the best of those, at the k-point (¼, ¼, ¼), with Γ too for the band edges. Spin–orbit coupling and zero-point motion are left out. Charged cells have Kumagai and Oba's correction, and vertical levels that of Gake et al., both in our own code, with the film's dielectric constants from perturbation theory in r²SCAN, at Γ in one to three of its cells.", "known_error": "In our tests, mostly on vacancies, H and main-group guests in oxides and nitrides, a site's thermodynamic level in HSE06 moved by 0.05 eV in VASP at the same structures (root mean square), by 0.2 in a cell four times as large, and by 0.2 with 60% more starts, which moved a mean of six sites by 0.1. Most hardly moved, and a few by 1 eV or more. Those starts moved HSE06's vertical levels by 0.4 eV, and formation energies in both HSE06 and r²SCAN by 0.2, apart from two sites in Si₃N₄. Where we compared them, HSE06's gaps of such cells lay from about 1.5 eV under measured ones (SiO₂ and AlN) to about 1 over (Nb₂O₅), so whether a level near an edge is in a real film's gap isn't settled.", "check_against_measurements": "In HSE06, eleven vertical levels in amorphous oxides were 0.9 eV from measured absorption, photoemission and detrapping energies (root mean square), which misses our bar of 0.6, though an absorption also has the attraction that these leave out. The error in a change was 1.2 eV, against 2.1 for predicting none. HSE06's thermodynamic levels in two silicate glasses failed against redox potentials in melts: under 80% of pairs were in order, and changes were worse than predicting none. A melt compensates each charge and these cells don't, and the errors follow the defect's charge, by about 1 eV for each unit.", "definitions": "A level is the Fermi level at which two relaxed charges are equal in energy, whatever barrier lies between them. A vertical level keeps the atoms of its first charge, and has no attraction between electron and hole. Each method's edges are its own highest filled and lowest empty levels of the same cell with nothing added. They can be tail states, and they and the film's own traps can lie on the miscoordinated atoms that a fast quench leaves. U is the level at which a charge gains an electron less that at which it loses one. It is given only at sites where every carrier is on or beside the defect, and the spin on the La changes in both steps with no bond between anions made or broken, so its mean needn't be the difference of the mean levels. A carrier counts as spread if under about half of it lies in a sphere of 15 atoms' volume. So small a cell can't hold a shallow, hydrogen-like state. A state with no unpaired electron is spin-restricted. Each method has its own state of each charge, which is the lowest that it found, except that one with a spread carrier has to be 0.7 eV lower to count, and one with a carrier trapped elsewhere 0.5 eV. Charges that weren't tried can be lower, as the film itself can trap further carriers. A bond is any contact within 0.45 Å of the covalent radii's sum that no third atom bridges at over 80°. Formation energies have the Fermi level at the method's own valence edge, and exchange atoms with double hcp La and fcc Al. They leave out what the glass itself gained, where undoing the defect shows a gain. If the La held all the change, its formal valence would be the charge plus 3. An atom's spin or share is that in its Voronoi cell.", "charges_tried": ["+1", "0", "−1"], "site": "1 of 6", "place_angstrom": [8.3, 9.64, 1.15], "bonds_of_the_Al_that_was_there_in_r2scan": "O at 1.77, O at 1.81, O at 1.84, O at 1.91, O at 1.92 Å", "the_host_cells_atoms_by_number_of_bonds_in_r2scan": {"Al": {"4": 16, "5": 25, "6": 3}, "O": {"3": 57, "4": 9}}, "structure_before_relaxing_made_from_the_r2scan_host": {"lattice_angstrom": [[10.449, 0.259, -0.019], [0.262, 10.756, 0.165], [-0.018, 0.166, 10.526]], "positions_angstrom": {"Al1": [6.58, 10.98, 6.12], "Al2": [1.52, 3.31, 2.31], "Al3": [10.37, 10.93, 10.51], "Al4": [8.77, 9.14, 6.63], "Al5": [0.96, 8.06, 4.69], "Al6": [7.98, 6.15, 5.68], "Al7": [7.41, 5.79, 0.95], "Al8": [1.61, 1.05, 4.25], "Al9": [8.69, 9.91, 3.99], "Al10": [6.87, 8.11, 9.58], "Al11": [3.22, 6.97, 6.41], "Al12": [0.59, 3.12, 9.96], "Al13": [7.49, 10.69, 8.89], "Al14": [1.97, 8.17, 0.34], "Al15": [7.81, 3.78, 6.49], "Al16": [9.69, 1.61, 2.25], "Al17": [3.84, 7.44, 8.91], "Al18": [6.01, 8.2, 6.85], "Al19": [8.77, 5.45, 8.91], "Al20": [4.64, 2.1, 4.0], "Al21": [2.36, 0.94, 8.54], "Al22": [9.95, 7.95, 9.27], "Al23": [9.3, 7.01, 3.03], "Al24": [0.28, 5.63, 0.72], "Al25": [6.92, 1.86, 1.5], "Al26": [3.53, 3.02, 10.41], "Al27": [8.29, 2.46, 8.82], "Al28": [2.07, 0.73, 1.0], "Al29": [0.48, 2.52, 6.94], "Al30": [1.43, 8.69, 7.69], "Al31": [2.34, 6.33, 3.1], "Al32": [4.79, 7.46, 1.51], "Al33": [3.37, 9.71, 3.6], "Al34": [5.03, 2.28, 7.23], "Al35": [3.55, 10.23, 6.75], "Al36": [7.92, 4.07, 3.42], "Al37": [2.69, 4.0, 5.0], "Al38": [4.94, 5.2, 5.42], "Al39": [5.03, 4.35, 2.28], "Al40": [3.0, 4.25, 7.91], "Al41": [9.11, 1.53, 5.36], "Al42": [6.05, 3.78, 9.64], "Al43": [5.94, 10.16, 3.1], "O44": [1.94, 4.58, 3.37], "O45": [7.37, 9.26, 7.85], "O46": [2.87, 2.28, 4.47], "O47": [5.61, 1.81, 5.51], "O48": [8.24, 3.07, 4.85], "O49": [7.26, 5.09, 9.97], "O50": [0.45, 1.38, 5.6], "O51": [5.01, 6.96, 5.99], "O52": [10.07, 8.86, 7.75], "O53": [2.48, 8.13, 3.67], "O54": [6.75, 4.95, 2.36], "O55": [8.8, 0.74, 9.12], "O56": [8.7, 5.3, 7.07], "O57": [3.09, 5.77, 5.11], "O58": [8.58, 5.74, 4.06], "O59": [0.42, 1.44, 0.49], "O60": [3.13, 1.2, 10.1], "O61": [4.38, 0.35, 3.52], "O62": [6.9, 3.4, 7.97], "O63": [2.2, 10.81, 2.81], "O64": [1.96, 10.34, 7.85], "O65": [0.55, 2.14, 3.14], "O66": [9.4, 3.76, 9.33], "O67": [7.03, 10.84, 1.94], "O68": [7.63, 7.79, 6.01], "O69": [8.44, 10.92, 6.26], "O70": [6.68, 4.94, 5.61], "O71": [0.93, 1.95, 8.52], "O72": [2.21, 3.86, 9.5], "O73": [0.57, 3.97, 1.0], "O74": [9.1, 6.2, 1.45], "O75": [1.55, 7.63, 6.25], "O76": [3.39, 8.48, 7.52], "O77": [3.28, 6.01, 8.01], "O78": [5.64, 2.51, 2.51], "O79": [9.16, 0.23, 1.28], "O80": [1.66, 3.81, 6.61], "O81": [7.11, 9.7, 10.31], "O82": [8.29, 7.22, 9.16], "O83": [4.59, 4.06, 4.02], "O84": [6.38, 7.2, 0.72], "O85": [4.09, 6.06, 2.31], "O86": [1.51, 6.75, 1.33], "O87": [4.86, 3.98, 0.5], "O88": [5.26, 9.76, 6.36], "O89": [4.51, 3.19, 8.81], "O90": [9.11, 2.58, 7.05], "O91": [0.46, 6.75, 3.66], "O92": [5.56, 7.6, 8.55], "O93": [9.7, 9.16, 10.57], "O94": [8.35, 2.8, 2.16], "O95": [4.81, 8.87, 2.59], "O96": [3.57, 1.15, 7.28], "O97": [8.56, 8.64, 2.68], "O98": [4.19, 3.9, 6.51], "O99": [6.98, 2.36, 10.28], "O100": [3.71, 7.99, 10.61], "O101": [1.62, 10.07, 10.91], "O102": [6.21, 0.95, 7.76], "O103": [2.65, 10.26, 5.2], "O104": [9.19, 0.72, 3.74], "O105": [2.79, 2.45, 1.48], "O106": [7.01, 10.05, 4.48], "O107": [9.82, 9.03, 5.05], "O108": [10.35, 6.18, 9.54], "O109": [1.44, 7.9, 9.27], "La110": [8.3, 9.64, 1.15]}}, "gap_in_hse06_ev": 5.67, "gap_in_r2scan_ev": 4.57, "levels": [{"charges": "+1/0", "above_valence_edge_in_hse06_ev": 0.5, "below_conduction_edge_in_hse06_ev": 5.17, "above_valence_edge_in_r2scan_ev": -0.16, "notes_on_hse06": ["Here a carrier lies mainly on the film's atoms beyond the defect's first neighbours at charge +1, in a trap that the film has anyway or that the defect made."]}, {"charges": "0/−1", "above_valence_edge_in_hse06_ev": 6.21, "below_conduction_edge_in_hse06_ev": -0.54, "above_valence_edge_in_r2scan_ev": 5.26, "notes_on_hse06": ["Here it lies above the conduction edge, so charge −1 is at best metastable."]}], "vertical_levels": [{"from_charge": "−1", "to_charge": "0", "above_valence_edge_in_hse06_ev": 4.6, "below_conduction_edge_in_hse06_ev": 1.07}], "states_in_hse06": [{"charge": "+1", "unpaired_electrons": 1, "carriers": "some trapped elsewhere in the film", "lowest_of_the_charges_tried_at_fermi_levels": "below 0.50 eV", "formation_energy_in_r2scan_ev": 0.95, "correction_included_in_hse06_ev": 0.48, "bonds_of_the_added_La": "O at 2.26, O at 2.29, O at 2.29, O at 2.34, O at 2.39, O at 2.69, O at 2.90, O at 2.98, O at 3.13 Å", "atoms_with_most_spin": [{"atom": "O63", "spin": 0.52, "from_the_added_atom_angstrom": 5.5, "bonds": "Al at 1.78, Al at 1.83, Al at 2.09 Å"}, {"atom": "O61", "spin": 0.43, "from_the_added_atom_angstrom": 5.0, "bonds": "Al at 1.75, Al at 1.91, Al at 1.96 Å"}], "other_minima": [{"uncorrected_energy_over_this_in_hse06_ev": 0.55, "unpaired_electrons": 1, "carriers": "on or beside the defect"}], "unpaired_electrons_tried_in_either_method": [1], "starts": {"HSE06": 3, "r²SCAN": 10}, "largest_force_ev_per_angstrom": 0.046, "relaxed_positions_of_atoms_that_moved_over_0.15_angstrom": {"Al3": [10.55, 10.95, 10.59], "Al9": [8.64, 9.84, 4.27], "Al10": [6.73, 8.11, 9.44], "Al13": [7.32, 10.7, 8.88], "Al16": [9.61, 1.5, 2.42], "Al17": [3.69, 7.44, 8.91], "Al22": [10.09, 7.85, 9.25], "Al23": [9.32, 6.83, 3.23], "Al28": [2.23, 0.79, 0.91], "Al33": [3.42, 9.57, 3.67], "O55": [8.69, 0.63, 9.25], "O58": [8.61, 5.56, 4.18], "O59": [0.57, 1.42, 0.37], "O60": [3.25, 1.29, 10.01], "O63": [2.62, 10.88, 2.77], "O65": [0.63, 1.95, 3.07], "O79": [9.43, 0.1, 1.41], "O81": [6.58, 9.73, 10.13], "O82": [8.34, 7.38, 9.44], "O92": [5.48, 7.48, 8.46], "O93": [10.32, 9.05, 10.53], "O97": [8.51, 8.38, 3.23], "O101": [1.85, 10.12, 10.97], "O106": [6.91, 10.17, 4.45], "O107": [9.91, 9.06, 5.24], "O109": [1.7, 7.76, 9.17], "La110": [8.28, 9.12, 1.1]}}, {"charge": "0", "unpaired_electrons": 0, "lowest_of_the_charges_tried_at_fermi_levels": "above 0.50 eV", "formation_energy_in_r2scan_ev": 0.78, "bonds_of_the_added_La": "O at 2.25, O at 2.27, O at 2.29, O at 2.35, O at 2.37, O at 2.68, O at 2.93, O at 2.95, O at 3.17 Å", "unpaired_electrons_tried_in_either_method": [0], "starts": {"HSE06": 2, "r²SCAN": 8}, "largest_force_ev_per_angstrom": 0.037, "relaxed_positions_of_atoms_that_moved_over_0.15_angstrom": {"Al9": [8.69, 9.87, 4.2], "Al10": [6.73, 8.11, 9.42], "Al13": [7.33, 10.69, 8.85], "Al17": [3.68, 7.45, 8.9], "Al22": [10.08, 7.85, 9.22], "Al23": [9.35, 6.83, 3.23], "O55": [8.7, 0.64, 9.23], "O58": [8.64, 5.55, 4.18], "O79": [9.39, 0.07, 1.39], "O81": [6.59, 9.73, 10.1], "O82": [8.32, 7.36, 9.41], "O92": [5.48, 7.48, 8.45], "O93": [10.29, 9.04, 10.51], "O97": [8.52, 8.37, 3.22], "O101": [1.8, 10.19, 10.77], "O107": [9.94, 9.1, 5.21], "O109": [1.68, 7.76, 9.14], "La110": [8.25, 9.1, 1.1]}}, {"charge": "−1", "unpaired_electrons": 1, "carriers": "on or beside the defect", "formation_energy_in_r2scan_ev": 6.05, "correction_included_in_hse06_ev": -0.06, "bonds_of_the_added_La": "O at 2.28, O at 2.30, O at 2.31, O at 2.32, O at 2.47, O at 2.69, O at 3.05, O at 3.08 Å", "atoms_with_most_spin": [{"atom": "Al43", "spin": 0.29, "from_the_added_atom_angstrom": 3.0, "bonds": "O at 1.75, O at 1.76, O at 1.80, O at 1.84 Å"}, {"atom": "La110", "spin": 0.21}], "unpaired_electrons_tried_in_either_method": [1], "starts": {"HSE06": 1, "r²SCAN": 9}, "largest_force_ev_per_angstrom": 0.022, "relaxed_positions_of_atoms_that_moved_over_0.15_angstrom": {"Al9": [8.76, 9.87, 4.19], "Al10": [6.71, 8.1, 9.42], "Al13": [7.32, 10.69, 8.84], "Al17": [3.68, 7.45, 8.88], "Al23": [9.42, 6.8, 3.21], "O55": [8.68, 0.65, 9.23], "O58": [8.64, 5.56, 4.16], "O67": [6.93, 11.0, 1.94], "O79": [9.34, 0.12, 1.41], "O81": [6.53, 9.74, 10.06], "O82": [8.3, 7.34, 9.38], "O91": [0.56, 6.6, 3.84], "O92": [5.47, 7.49, 8.42], "O93": [10.27, 9.02, 10.56], "O95": [4.59, 8.95, 2.5], "O97": [8.83, 8.41, 3.19], "O101": [1.78, 10.16, 10.82], "O107": [9.97, 9.15, 5.28], "O109": [1.68, 7.77, 9.15], "La110": [8.11, 9.15, 1.16]}}]}